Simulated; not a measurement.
{"formula": "Ba2GeO4", "space_group": "P2_1/m", "property": "refractive index and optical absorption", "method": {"name": "r²SCAN by independent particles, moved to HSE06's gap, without excitons, local fields, phonons or spin–orbit coupling", "program": "dft", "known_error": "In our tests on 54 crystals with direct gaps over 1.2 eV, it missed the refractive index measured below the gap by 3% on average, while Abbe numbers were about a quarter too high, and absorption near the edge was often only half the measured."}, "notes": ["The remaining notes are on the crystal's structure and ground state.", "The gap in r²SCAN is typically 20 to 30% too narrow, by our tests."], "caution": "The crystal's structure or ground state is in some doubt; see the notes after the results.", "structure": {"cell": {"a": 5.906, "b": 6.03, "c": 7.546, "beta": 109.91}, "sites": [["Ba", "2e", 0.1846, 0.25, 0.0219], ["Ba", "2e", 0.3022, 0.25, 0.5712], ["Ge", "2e", 0.7638, 0.25, 0.211], ["O", "2e", 0.5596, 0.25, 0.3355], ["O", "2e", 0.6196, 0.25, 0.9628], ["O", "4f", 0.0413, 0.5193, 0.7292]], "relaxed_in": "r²SCAN", "starting_structure": "a calculated one from the Alexandria database"}, "values": {"refractive_index_at_long_wavelengths": 1.79, "electronic_permittivity": 3.22, "refractive_index_at_589_nm": 1.82, "refractive_index_at_589_nm_by_polarisation": {"along b": 1.8, "at 45° from a": 1.82, "at 25° from c": 1.85}, "birefringence_at_long_wavelengths": 0.043, "birefringence_at_589_nm": 0.045, "abbe_number": 45, "onset_of_direct_absorption_at_1_per_μm_eV": 5.69, "onset_above_band_gap_eV": 0.09, "onset_of_direct_absorption_at_10_per_μm_eV": 6.48, "direct_absorption_at_589_nm_per_μm": 0, "efficiency_of_an_ideal_solar_cell_0.5_μm_thick_by_direct_absorption_percent": 0.0}, "measured": ["Measured on Ba2GeO4 (orthorhombic, Pnma): refractive index 1.87 (at 589 nm, greatest principal value).", "Measured on Ba2GeO4 (orthorhombic, Pnma): refractive index 1.83 (at 589 nm, least principal value)."], "ground_state": {"method": "r²SCAN", "program": "dft", "energy_above_hull_meV_per_atom": 72, "magnetic_order": "none"}, "notes_on_the_results": {"notes": ["Every transition is moved up by 0.96 eV, which makes the least direct gap 5.59 eV, as in HSE06. That is also its band gap.", "The transition across r²SCAN's least direct gap, at Γ, is allowed: its Kane energy 2|p|²/m is 1.49 eV, as a mean over polarisations.", "Some polarisation reaches 1 per μm at 5.61 eV, and at 5.99 eV all of them do, a spread of 0.38 eV. The first polarisation lies along b and the last at 31° from c, 90° apart.", "Up to 13 eV, the mean ε₂, smoothed, has peaks of 5.0 at 8.4 eV and 3.4 at 10.5 eV.", "The onsets share the error of HSE06's gap. In our tests on crystals other than halides to which it gave 4 to 6 eV, HSE06 missed 14 measured band gaps by 0.4 eV on average, nearly always too narrow, and 28 edges of absorption by as much, either way.", "The remaining notes are on the crystal's structure and ground state.", "The crystal lies 72 meV per atom above another structure of this formula, one from the Materials Project in space group P2_1/c."]}, "run_times": {"this_property": ["HSE06 single point with band energies (14 atoms, 24 k-points, bands at 5 k-points): 28 s on 16 vCPUs (AMD EPYC).", "r²SCAN single point with independent-particle optics, 2 runs (14 atoms, 72 k-points): 25 s (1 k-point for the optics, 51 empty bands) and 12 min (71 empty bands) on 4 vCPUs (AMD EPYC).", "Together these used 58 vCPU-minutes."]}}